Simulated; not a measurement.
{"title": "Diffusion of Ti through HfC, by Hf vacancies", "series": ["Guests in HfC, on the Hf site", "Ti in conducting carbides, on a metal's site"], "method": "Plane-wave PAW DFT in our DFT code, in a neutral periodic cell of the ideal crystal, of fixed size, at 0 K, with no zero-point energy or spin–orbit coupling. The learned potentials PET-MAD-S 1.6 and PET-OMat-S 1.0 proposed starting structures, and give none of the values. r²SCAN relaxed them with quicker settings: a 2×2×2 k-mesh, a smearing of 0.2 eV, coarser grids, larger cores for a host's late metals, and plane waves that fade out around 390 eV. r²SCAN's energies are single points at those structures, on a 5×5×5 mesh (interpolated from a coarser one) with that cutoff at 390 eV and a search for lower electronic and magnetic states, and are extrapolated from a smearing of 0.1 eV to none. PBEsol, RPBE and optB86b-vdW gave single points on the coarse mesh, with spin only where r²SCAN has moments and with those structures stretched to each one's own lattice, and take r²SCAN's correction for the mesh. HSE06 did likewise at r²SCAN's lattice, for r²SCAN's lowest form and highest saddle alone, though a hybrid on so coarse a mesh is unreliable in a conductor.", "search": "As the barrier was high, each potential led a search of its own. In the one that is kept, the potential found 63 forms and tried 282 paths between them. Over both, r²SCAN made 71 relaxations, screened the saddles that could matter by single points, and made 49 climbing-image elastic bands, from bent starts. No saddle's vibrations were calculated. The search allows one vacancy, within 6.0 Å of the guest, and at most one host atom on a wrong site, so it leaves out clusters of vacancies. This is diffusion through the perfect lattice, while in a real film grain boundaries are often much faster.", "definitions": "The migration barrier is the highest saddle of the lowest path found on which the guest can travel without end, over the defect's lowest form. The pair has to travel as a whole, so the vacancy must also get round the guest, or leave it and come back. A binding energy is positive where the two attract. The activation energies are the highest saddle over the lone guest on its site, with and without the cost of making the vacancy, and hold at low temperature while few guests are paired. But where a vacancy costs less than the binding energy, most guests on these sites are paired in equilibrium, so the one with equilibrium vacancies counts from the pair, and equals the migration barrier. Clusters aren't allowed for. A guest that prefers another sort of site has to pay that difference too. A removed host atom goes to a reservoir at either of two limits. Each is where the host meets that pure element (hexagonal close-packed Hf; diamond) or, if that comes first, where the other element's vacancies cost nothing. Each method has its own limits, which are named as in r²SCAN. These are outer bounds, which ignore antisites, the host's other compounds and any that the guest would form. A relaxation volume is by how much the defect would swell a free crystal, and directions are on the conventional cell's three axes.", "known_errors": "Against measurements, the main method's activation energies with equilibrium vacancies, taken at a pure element's chemical potential or midway between the two and not at these records' narrower limits, were 51% off on average (2.25 eV, and at worst 101% too high, for Mo in MoSi₂) for 10 cases in TiC, ZrC, NbC, NiAl, MoSi₂, TiSi₂, CoSi₂ and TiN, and 9 were too high. That misses our mark for the values. The other functionals erred alike. The cell's size and the search's limits explain a part. The rest, which wasn't tested, is probably that real samples are off stoichiometry, and diffuse by clusters of defects or along boundaries. So diffusion in a real film may be many decades faster. The barrier wasn't checked apart from the other terms. In tests, a final mesh 1.6 times as dense moved 9 barriers by 0.01 eV on average (0.4% of their size, and 0.03 eV at most), and 21 vacancies' formation energies by 0.03 eV on average (1.4% of their size, and 0.13 eV at most). Cells of twice the size moved 14 barriers by 0.09 eV on average (3.0% of their size, and 0.39 eV at most), and 12 vacancies' formation energies by 0.07 eV on average (2.3% of their size, and 0.29 eV at most). VASP in our DFT code's place moved 7 barriers by 0.01 eV on average (0.3% of their size, and 0.02 eV at most), and 4 vacancies' formation energies by 0.01 eV on average (0.3% of their size, and 0.02 eV at most). The search can miss a lower path or form. Of 53 routes that a test searched again, twice as hard and with other potentials, 4 ended with a saddle or a resting form over 0.1 eV lower, and 2 with one that much higher, by up to 23% of the barrier. Binding energies are less sure in proportion. The denser mesh moved 7 of them by 0.03 eV on average (9% of their size, and 0.06 eV at most), and the larger cells moved 10 by 0.04 eV (10%, and 0.14 eV at most).", "doubts": ["Some of these results are doubtful; see the notes after them."], "host": {"name": "HfC", "structure": "rock salt", "space_group": "Fm-3m (225)", "r²SCAN lattice constants, Å": [4.641, 4.641, 4.641], "r²SCAN bulk modulus, GPa": 245, "supercell": "128 sites, at least 13.13 Å from their images", "formation energy, eV per atom": {"r²SCAN": -1.14, "PBEsol": -1.0, "RPBE": -0.97, "optB86b-vdW": -1.05}, "r²SCAN mean Bader charges, e": {"Hf": 2.07, "C": -2.07}, "r²SCAN chemical potentials, in eV from the pure elements'": {"Hf-rich (where C vacancies cost nothing)": {"Hf": -0.84, "C": -1.44}, "C-rich": {"Hf": -2.28, "C": 0.0}}}, "values": {"migration barrier, eV": {"r²SCAN": 5.7, "PBEsol": 5.74, "RPBE": 5.34, "optB86b-vdW": 5.64, "HSE06": 5.96}, "vacancy's formation energy, eV": {"against pure Hf": {"r²SCAN": 9.13, "PBEsol": 9.01, "RPBE": 8.19, "optB86b-vdW": 9.04}, "Hf-rich (where C vacancies cost nothing)": {"r²SCAN": 8.29, "RPBE": 7.36, "optB86b-vdW": 8.36}, "C-rich": {"r²SCAN": 6.85, "RPBE": 6.24, "optB86b-vdW": 6.94}}, "activation energy with equilibrium vacancies, eV": {"Hf-rich (where C vacancies cost nothing)": {"r²SCAN": 13.38, "PBEsol": 13.35, "RPBE": 12.11, "optB86b-vdW": 13.4}, "C-rich": {"r²SCAN": 11.93, "PBEsol": 12.13, "RPBE": 10.99, "optB86b-vdW": 11.99}}, "the lone vacancy": "It rebuilds itself, which gains 0.72 eV in r²SCAN with the quicker settings. Empty or shared sites: Hf, C. An atom of C lies off the sites, 1.35 Å from an atom of C.", "binding energy of the lowest pair, eV": {"r²SCAN": 0.61, "PBEsol": 0.6, "RPBE": 0.59, "optB86b-vdW": 0.59}, "activation energy at a fixed concentration of vacancies, eV": {"r²SCAN": 5.08, "RPBE": 4.75, "optB86b-vdW": 5.04}, "the path's highest hop that moves the guest": {"in which": "the guest moves 2.69 Å", "its top over the lowest pair, eV": {"r²SCAN": 5.7, "PBEsol": 5.74, "RPBE": 5.34, "optB86b-vdW": 5.64, "HSE06": 5.96}}, "directions": "That barrier is for travel in all three dimensions."}, "rates": {"about": "Each is log₁₀ of a rate in s⁻¹, as ν exp(−E/kT) with that functional's energy. ν is 8.4 THz, the frequency in a sine-shaped well of the limiting hop's r²SCAN height, length and mass. That leaves out the entropy and the number of equivalent hops, which can add two or more decades, and an error of 0.1 eV is 0.75 decades at 400 °C.", "one pair's passages over the highest saddle": {"100 °C": {"r²SCAN": -64.0, "PBEsol": -64.6, "RPBE": -59.1, "optB86b-vdW": -63.2}, "400 °C": {"r²SCAN": -29.7, "PBEsol": -30.0, "RPBE": -27.0, "optB86b-vdW": -29.3}, "800 °C": {"r²SCAN": -13.8, "PBEsol": -14.0, "RPBE": -12.1, "optB86b-vdW": -13.5}}}, "the lowest form, in r²SCAN": {"form": "The guest is on a site of Hf, 0.28 Å from its centre. Empty or shared sites: Hf (3.6 Å from the guest), C (4.2 Å from the guest). An atom of C (2.2 Å from the guest) lies off the sites, 1.35 Å from an atom of C.", "guest's nearest atoms' distances, Å": {"C": [2.09, 2.09, 2.2, 2.32, 2.33, 2.38, 2.38]}, "guest's Bader charge, e": 1.76, "guest's Bader volume, Å³": 8.3, "guest's moment, μB": 0.0, "relaxation volume, Å³": -2.3, "atoms around the guest (x y z from it, Å)": "C -0.19 -0.01 -2.08; C 2.08 -0.01 0.19; C -1.56 0.06 1.56; C -0.18 -2.31 0.18; C -0.18 2.31 0.17; C -2.33 0.04 0.45; C -0.46 0.04 2.33; Hf 2.16 -0.01 -2.16; Hf -0.19 -2.34 -2.12; Hf 2.12 -2.34 0.19; Hf -0.18 2.33 -2.13; Hf 2.13 2.33 0.18; Hf 2.14 -0.02 2.50; Hf -2.50 -0.02 -2.14; Hf -2.49 2.36 0.11; Hf -0.11 2.36 2.49; Hf -0.25 -2.37 2.50; Hf -2.50 -2.37 0.25"}, "the highest saddle, in r²SCAN": {"on a hop in which": "the guest moves 2.69 Å", "guest's nearest atoms' distances, Å": {"C": [1.92, 1.93]}, "guest's Bader charge, e": 1.71, "guest's Bader volume, Å³": 9.4, "guest's moment, μB": 0.0, "relaxation volume, Å³": 6.0, "atoms around the guest (x y z from it, Å)": "C 0.24 -1.38 -1.31; C 0.23 1.35 1.36; C 1.94 1.18 -1.17; C 0.91 1.27 -2.06; C -2.09 1.11 -1.07; C -2.09 -1.09 1.11; Hf -2.21 -1.22 -1.17; Hf -2.20 1.20 1.22; C 2.52 -1.11 1.12; Hf 2.47 1.17 1.25; Hf 2.49 -1.26 -1.15; C 0.28 1.19 -3.26"}, "path": {"about": "Energies here are r²SCAN's with the quicker settings, over form A, which is the lowest with the final ones. These hops can be repeated without end, and each round advances the guest by 1.64 Å along [1 -1 0] on average.", "forms": {"A": {"energy, eV": 0.0, "form": "The guest is on a site of Hf, 0.28 Å from its centre. Empty or shared sites: Hf (3.6 Å from the guest), C (4.2 Å from the guest). An atom of C (2.2 Å from the guest) lies off the sites, 1.35 Å from an atom of C."}, "B": {"energy, eV": 0.37, "form": "The guest is on a site of Hf, 0.21 Å from its centre. Empty or shared sites: C (2.5 Å from the guest), Hf (3.5 Å from the guest). An atom of C (2.9 Å from the guest) lies off the sites, 1.35 Å from an atom of C."}, "C": {"energy, eV": 1.36, "form": "The guest is on a site of Hf, 0.05 Å from its centre. Empty site: Hf (3.2 Å from the guest)."}, "D": {"energy, eV": 3.8, "form": "The guest is on a site of Hf, 0.05 Å from its centre. Empty or shared sites: Hf (3.2 Å from the guest), C (5.1 Å from the guest). An atom of C (6.7 Å from the guest) lies off the sites, 1.54 Å from an atom of C."}, "E": {"energy, eV": 0.58, "form": "The guest is on a site of Hf, 0.03 Å from its centre. Empty or shared sites: C (5.2 Å from the guest), Hf (5.7 Å from the guest). An atom of C (6.8 Å from the guest) lies off the sites, 1.35 Å from an atom of C."}, "F": {"energy, eV": 0.57, "form": "The guest is on a site of Hf, 0.04 Å from its centre. Empty or shared sites: C (5.2 Å from the guest), Hf (5.7 Å from the guest). An atom of C (6.2 Å from the guest) lies off the sites, 1.35 Å from an atom of C."}, "G": {"energy, eV": 3.85, "form": "The guest is on a site of Hf, 0.58 Å from its centre. Empty or shared sites: Hf (2.7 Å from the guest), C (2.8 Å from the guest). An atom of C (2.0 Å from the guest) lies off the sites, 1.48 Å from an atom of C."}, "H": {"energy, eV": 0.64, "form": "The guest is on a site of Hf, 0.06 Å from its centre. Empty or shared sites: Hf (3.2 Å from the guest), C (5.2 Å from the guest). An atom of C (4.0 Å from the guest) lies off the sites, 1.35 Å from an atom of C."}, "I": {"energy, eV": 0.92, "form": "The guest is on a site of Hf, 0.12 Å from its centre. Empty or shared sites: Hf (3.3 Å from the guest), C (5.1 Å from the guest). An atom of C (3.5 Å from the guest) lies off the sites, 1.51 Å from an atom of C."}, "J": {"energy, eV": 0.72, "form": "The guest is on a site of Hf, 0.13 Å from its centre. Empty or shared sites: Hf (3.3 Å from the guest), C (5.2 Å from the guest). An atom of C (2.9 Å from the guest) lies off the sites, 1.34 Å from an atom of C."}, "K": {"energy, eV": 0.14, "form": "The guest is on a site of Hf, 0.27 Å from its centre. Empty or shared sites: Hf (3.5 Å from the guest), C (5.4 Å from the guest). An atom of C (2.2 Å from the guest) lies off the sites, 1.35 Å from an atom of C."}}, "hops": [{"from": "A", "to": "B", "in which": "an atom of C moves 2.77 Å and an atom of C moves 1.17 Å", "top, eV": 1.54}, {"from": "B", "to": "C", "in which": "an atom of C moves 2.6 Å", "top, eV": 3.65}, {"from": "C", "to": "D", "in which": "an atom of C moves 2.05 Å", "top, eV": 4.57}, {"from": "D", "to": "E", "in which": "an atom of Hf moves 3.33 Å", "top, eV": 5.6}, {"from": "E", "to": "F", "in which": "an atom of C moves 1.75 Å", "top, eV": 2.21}, {"from": "F", "to": "F", "in which": "an atom of C moves 2.74 Å and an atom of C moves 1.14 Å", "top, eV": 1.77}, {"from": "F", "to": "E", "in which": "an atom of C moves 1.75 Å", "top, eV": 2.21}, {"from": "E", "to": "D", "in which": "an atom of Hf moves 3.33 Å", "top, eV": 5.6}, {"from": "D", "to": "C", "in which": "an atom of C moves 2.05 Å", "top, eV": 4.57}, {"from": "C", "to": "G", "in which": "an atom of C moves 2.09 Å", "top, eV": 4.84}, {"from": "G", "to": "H", "in which": "the guest moves 2.69 Å", "top, eV": 5.67}, {"from": "H", "to": "I", "in which": "an atom of C moves 0.76 Å", "top, eV": 1.17}, {"from": "I", "to": "J", "in which": "an atom of C moves 0.73 Å", "top, eV": 1.13}, {"from": "J", "to": "K", "in which": "an atom of C moves 1.28 Å", "top, eV": 1.03}, {"from": "K", "to": "B", "in which": "an atom of C moves 3.46 Å, an atom of C moves 2.75 Å and an atom of C moves 1.16 Å", "top, eV": 2.95}, {"from": "B", "to": "A", "in which": "an atom of C moves 2.77 Å and an atom of C moves 1.17 Å", "top, eV": 1.54}]}, "notes_on_the_results": {"doubts": ["The search stopped with hops still untried that might give a lower path."]}, "run_times": ["r²SCAN relaxation of the perfect supercell, in our DFT code (128 atoms): 133 s on 16 vCPUs (AMD EPYC).", "r²SCAN single points at the full cutoff, on the fine mesh with a search for lower electronic states, and on the coarse mesh, in our DFT code, 2 runs (127 to 128 atoms): 669 to 695 s each on 32 vCPUs (AMD EPYC).", "single points in PBEsol, RPBE, optB86b-vdW, in our DFT code, 2 runs (127 to 128 atoms): 291 to 339 s each on 8 vCPUs (AMD EPYC, Intel Xeon).", "relaxations of a reference crystal or molecule in each functional, in our DFT code, 8 runs (2 to 8 atoms): 4 to 20 s each on 8 vCPUs (AMD EPYC).", "a search for forms and paths with the learned potential PET-OMat-S 1.0, which only proposes structures (127 atoms): 2,315 s on 8 vCPUs (AMD EPYC).", "a stretch of the search for the lowest path, which is many r²SCAN relaxations and elastic bands, in our DFT code, 2 runs (127 atoms): 680 to 2,672 s each on one H100.", "a search for forms and paths with the learned potential PET-MAD-S 1.6, which only proposes structures (127 atoms): 4,254 s on 8 vCPUs (Intel Xeon).", "r²SCAN single points at the full cutoff, on the fine mesh with a search for lower electronic states, and on the coarse mesh, in our DFT code, 4 runs (127 to 128 atoms): 30 to 48 s each on one H100.", "single points in PBEsol, RPBE, optB86b-vdW, in our DFT code, 2 runs (127 to 128 atoms): 15 to 28 s each on one H100.", "single points in HSE06, in our DFT code (127 atoms): 66 s on one H100.", "a search for single sites' forms with the learned potential PET-OMat-S 1.0, which only proposes structures, 2 runs (127 to 128 atoms): 83 to 692 s each on 4 vCPUs (AMD EPYC).", "r²SCAN relaxations of one site, in our DFT code, 2 runs (127 to 128 atoms): 282 to 1,408 s each on 8 vCPUs (AMD EPYC)."]}